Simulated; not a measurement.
{"formula": "KFe3(CO3)4", "space_group": "C2", "property": "effective masses", "method": {"name": "r²SCAN+U without spin–orbit coupling or phonons, as the bare bands' conductivity masses, averaged over each edge's carriers at 300 K", "program": "The DFT code and BoltzTraP2 26.3.1"}, "notes": ["A carrier's mass is the harmonic mean over directions.", "The distance to the next band is the least at one k-point, among the states within 0.1 eV of the edge.", "The moments are held in their order, which a real crystal may have lost at 300 K. Another order, even of nearly the same energy, can halve or double a heavy mass.", "Values are capped at 50 mₑ. A heavier mass is only rough, and the interpolation's noise can make it far too light.", "These masses can depend strongly on the U, and with the same U two codes differed by a quarter in one of our tests. Real carriers in such a crystal may hop as small polarons, which are left out.", "The remaining notes are on the crystal's structure and ground state.", "In our tests on oxides, the gap in r²SCAN with a U missed measured ones by 0.5 eV on average, and was about as often too wide as too narrow.", "r²SCAN+U can choose the wrong magnetic order, or give one to a crystal that really has none.", "With a U, an order of the d orbitals can distort a crystal far more than it really does."], "caution": "Some of these results are doubtful; see the notes after them.", "structure": {"cell": {"a": 7.867, "b": 9.451, "c": 6.182, "beta": 109.65}, "sites": [["K", "2a", 0, 0, 0], ["Fe", "2a", 0, 0.4395, 0], ["Fe", "4c", 0.2272, 0.7556, 0.5428], ["C", "2b", 0, 0.0239, 0.5], ["C", "2b", 0, 0.478, 0.5], ["C", "4c", 0.2231, 0.7134, 0.0449], ["O", "2b", 0, 0.6111, 0.5], ["O", "2b", 0, 0.8851, 0.5], ["O", "4c", 0.0515, 0.407, 0.352], ["O", "4c", 0.1104, 0.0864, 0.4234], ["O", "4c", 0.1848, 0.5807, 0.0069], ["O", "4c", 0.1872, 0.7833, 0.1954], ["O", "4c", 0.1932, 0.274, 0.0824]], "relaxed_in": "r²SCAN+U (U = 2.5 eV on Fe)", "starting_structure": "a calculated one from the Alexandria database"}, "values": {"electron_mass_mₑ": "over 50", "electron_masses_by_direction_mₑ": {"at 3° from [10−1]": "over 50", "along b": "over 50", "at 11° from [101]": "over 50"}, "electron_density_of_states_mass_mₑ": 20, "effective_density_of_conduction_states_at_300_K_per_cm3": 2.2e+21, "distance_to_the_next_conduction_band_of_its_spin_eV": 0.06, "hole_mass_mₑ": 45, "hole_masses_by_direction_mₑ": {"along b": 23, "at 13° from the normal to the ab plane": "over 50", "at 13° from a": "over 50"}, "hole_density_of_states_mass_mₑ": 17, "effective_density_of_valence_states_at_300_K_per_cm3": 1.8e+21, "distance_to_the_next_valence_band_of_its_spin_eV": 0.0}, "ground_state": {"method": "r²SCAN+U", "program": "dft", "energy_above_hull_meV_per_atom": 35, "magnetic_order": "antiferromagnetic"}, "notes_on_the_results": {"notes": ["Electrons: 92 mₑ at 3° from [10−1], 190 along b and 200 at 11° from [101], with a harmonic mean of 140. Their density-of-states mass, with all bands and valleys, is 19.9 mₑ. At the edge's own wavevector, the next band of its spin lies 0.08 eV higher. Among the states within 0.1 eV of the edge, that vertical distance falls to about 0.06 eV.", "Holes: 23.0 mₑ along b, 57 at 13° from the normal to the ab plane and 190 at 13° from a, with a harmonic mean of 45.0. Their density-of-states mass, with all bands and valleys, is 17.4 mₑ. At the edge's own wavevector, the next band of its spin lies 0.11 eV lower. Among the states within 0.1 eV of the edge, that vertical distance falls to zero.", "The gap of these bands, 0.57 eV, is well under HSE06's, 1.03, but HSE06 can overstate the gaps of such compounds, so either may be the nearer.", "The real crystal may be a metal, without these band edges.", "The magnetic cell is twice as large as the crystal's primitive cell. That folds the bands, so the next band can be the same one, brought from another wavevector.", "The remaining notes are on the crystal's structure and ground state.", "The crystal's relaxation began in space group R32 with 20 atoms in the primitive cell, and didn't keep that symmetry."], "on_the_method": {"known_error": "We have no test on magnets or on bands as narrow as its electrons' and holes', whose masses depend strongly on the functional and the U, and whose real carriers often hop as small polarons."}}, "run_times": {"this_property": ["r²SCAN+U single point with band energies, 4 runs (40 atoms, 96 k-points, spin-polarised): from 3.1 min (bands at 44 k-points) to 15 min (bands at 320 k-points) on 16 vCPUs (Intel Xeon), summing to 30 min.", "BoltzTraP2, band interpolation and Boltzmann transport (40 atoms, 10 bands, 44 irreducible k-points): 4 s on 4 vCPUs (AMD EPYC).", "Together these used 7.9 vCPU-hours."]}}